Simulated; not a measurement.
{"formula": "CaAu11Ge", "space_group": "C2/m", "property": "Bader charges", "method": {"name": "r²SCAN, with Bader's analysis of the density", "program": "our DFT code", "known_error": "In our tests on over 100 crystals, our DFT code's and VASP's mean charges of an element differed by 0.01 e in the median, and by about 0.3 e at most, in perchlorates, where our DFT code's match a calculation with all the electrons."}, "notes": ["Sites are numbered by element in the order of the structure's list, and are given only where an element's atoms differ by 0.05 e or more.", "A Bader charge is not an oxidation state: in a salt it's usually smaller, and in an alloy it also counts how the atoms share the space.", "Our own script averages the atoms' charges, and gives any maximum of the density on a bond between two like atoms of a non-metal or metalloid to those atoms.", "Electrons between the atoms, as in an electride, count as an atom's unless the density has a maximum there.", "The values leave out spin–orbit coupling."], "structure": {"cell": {"a": 5.479, "b": 13.406, "c": 7.008, "beta": 106}, "sites": [["Ca", "2a", 0, 0, 0], ["Au", "2c", 0, 0, 0.5], ["Au", "4e", 0.25, 0.25, 0], ["Au", "8j", 0.0698, 0.3948, 0.217], ["Au", "8j", 0.1291, 0.1795, 0.348], ["Ge", "2d", 0, 0.5, 0.5]], "relaxed_in": "r²SCAN", "starting_structure": "a calculated one from the Alexandria database"}, "values": {"mean_charges_e": {"Ca": 1.55, "Au": -0.19, "Ge": 0.56}, "charges_of_unlike_sites_e": {"Au1": -0.27, "Au2": -0.12, "Au3": -0.26, "Au4": -0.14}, "mean_basin_volumes_Å3": {"Ca": 14.4, "Au": 19.9, "Ge": 14.3}}, "ground_state": {"method": "r²SCAN", "program": "our DFT code", "energy_above_hull_meV_per_atom": 53, "magnetic_order": "none"}, "run_times": {"this_property": ["Our DFT code, r²SCAN single point with Bader charges (13 atoms, 420 k-points): 45 s on 16 vCPUs (Intel Xeon)."]}}